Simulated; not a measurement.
{"material": "A free film of polar orthorhombic (Pca2₁) ZrO2 with (101) faces, 8 layers of cations thick, at -1.5% biaxial strain, bare", "series": ["A free film of polar orthorhombic (Pca2₁) ZrO2 with (101) faces, 8 layers of cations thick, bare. What changes is the strain.", "A free film of a compound in the phase polar orthorhombic (Pca2₁) with (101) faces, 8 layers of cations thick, at -1.5% biaxial strain, bare. What changes is the compound.", "A free film of ZrO2 with faces that come from the fluorite cube's {110}, 8 layers of cations thick, at -1.5% biaxial strain, bare. What changes is the phase and its face.", "A free film of polar orthorhombic (Pca2₁) ZrO2 with (101) faces, 8 layers of cations thick, at -1.5% biaxial strain. What changes is what cancels the polarisation's bound charge."], "method": "Plane-wave PAW DFT in VASP 6.6.1, with static nuclei and a 600 eV cutoff, on a neutral periodic film of Zr16O32 with 14 Å of vacuum and a dipole correction. It was cut from the crystal's r²SCAN+rVV10 structure (indexed on a cell of 5.273, 5.062 and 5.085 Å at 90.0°, 90.0° and 90.0°), with a face of 4.986 × 7.215 Å at 90.0°. Energies are on a 2×1 k-mesh that is shifted off Γ. Levels are on a 2×2 one with Γ, which can miss a band's edge, and so are HSE06's energies, as differences from r²SCAN+rVV10's. One-shot HSE06 is HSE06's energy and levels on r²SCAN+rVV10's orbitals, without self-consistency. There is no vibrational energy, substrate or electrode. The learned potential PET-MAD, with an electrostatic term of ours, relaxed 464 arrangements of a face on 1 cut between the layers of cations, with the inside held, and then 36 whole films. It also relaxed 29 starts made from the forms that like films take at another thickness or strain, in a smaller cell or in a like compound. This film comes from such a start. With steps from PET-MAD, r²SCAN+rVV10 relaxed 11 structures, and this is the lowest that keeps the phase. The others ended +0.02, +0.10, -0.57, -0.58, -0.58, -0.58, -0.58, -0.58, -0.58 and -0.75 eV from it. One that only DFT keeps may have little or no barrier against leaving its phase. No larger cell was searched, and no other phase unless this film or a like one fell into it. Every atom was free, with no symmetry. The other functionals' values are single points on that structure and on its crystal's. By our own marks, a film keeps its phase if at most a twentieth of its middle layers' bonds break, as few are new, and as vectors they lie within 0.35 Å of the crystal's on average. A bond that moves by over 1.2 Å counts as broken.", "known_errors": ["r²SCAN+rVV10's bare surface energies, as means over Wulff shapes, against 17 measured on oxides, nearly all by calorimetry on powders: 28% off on average (our mark is 25%), and 7 are too large in size; the changes between them are 79% off (mark 50%), and 37 of 49 go the right way. This missed our marks. The measurements disagree too: monoclinic ZrO2 has 3.45 J/m² by its heat of solution (Radha et al., 2009), and 1.93 by that of adsorbing water (Drazin and Castro, 2015).", "r²SCAN+rVV10's shifts of the outer atoms, against 18 from diffraction on TiO2, Al2O3, MgO and ZnO: 64% off on average (our mark is 40%), and 12 are too large in size; 16 of 18 have the right sign. This missed our marks.", "The crystals' ionisation energies in HSE06, one-shot or self-consistent, against 9 from photoemission on oxides and GaN: 7% off on average (our mark is 10%), and 3 are too large in size; the changes between them are 71% off (mark 50%), and 24 of 27 go the right way. This missed our marks.", "A search with twice the effort, from another seed, found a lower form, by over 0.02 J/m², in 0 of 40 bare films that keep their phase. The largest gain was 0.00 J/m², or 0% of their mean surface energy.", "The records give the forms so found, but a film with no such start may have missed as much.", "In PBEsol, Quantum ESPRESSO's energies for each area differ from VASP's by 1.1% on average, in 82 of our bare films.", "On average over the 319 of our bare ZrO2 films that had both, one-shot HSE06 differs from self-consistent HSE06 by 0.2% in the energy for each area, +0.05 eV (+0.6%) in the ionisation energy and +0.12 eV (+2.4%) in the gap."], "doubts": ["Some of these results are doubtful; see the notes after them."], "thickness_at_the_crystal's_density_nm": 1.48, "r²SCAN+rVV10_phase": "Of the 81 bonds that its middle has as cut, it has broken 1, and it has made 1 new. As vectors they lie 0.30 Å from the crystal's. The coordination there is 6.5. So it keeps its phase. It is only metastable, as another film that was found lies 0.75 eV a cell (47 meV per cation) lower in r²SCAN+rVV10, at the same lattice. Of the 81 bonds that that one's middle has as cut, it has broken 20, and it has made 8 new. As vectors they lie 0.75 Å from the crystal's. The coordination there is 6.8. So it has left its phase, as it was cut. Of the compound's crystals that we calculated, each turned and strained to fit, the nearest to its middle is polar orthorhombic (Pca2₁), with the atoms a root-mean-square 0.07 Å off, and the next is non-polar orthorhombic (Pbcn), at 0.39 Å. So it may be the same phase turned or shifted.", "energies": {"about": "The film's energy over that of its crystal under the same strain, for the area of its two faces, so it's their mean.", "excess_energy_J_per_m2": {"r²SCAN+rVV10": 2.174, "r²SCAN": 1.924, "PBEsol": 1.818, "LDA": 2.073, "one-shot HSE06": 1.814, "HSE06": 1.812, "spread_as_percent_of_the_main_value": 17}, "the_compound's_usual_phase": "monoclinic (P2₁/c)", "the_film's_energy_over_that_phase's_crystal_meV_per_cation": {"r²SCAN+rVV10": 663.4, "r²SCAN": 613.7, "PBEsol": 574.4, "LDA": 617.5, "one-shot HSE06": 587.6, "HSE06": 587.3}, "its_own_crystal's_part_of_that_meV_per_cation": {"r²SCAN+rVV10": 53.3, "r²SCAN": 73.8, "PBEsol": 64.1, "LDA": 35.7, "one-shot HSE06": 78.3, "HSE06": 78.8}}, "r²SCAN+rVV10_stress": {"about": "The film's stress beyond its crystal's, as the mean of its two faces. It's positive where a face would shrink, and x is along the cell's first axis.", "excess_stress_N_per_m": {"xx": -2.0, "yy": 5.25, "xy": -0.17}, "the_crystal's_own_GPa": {"xx": -6.26, "yy": -5.62, "xy": 0.06}}, "r²SCAN+rVV10_polarisation": {"the_crystal's_bound_charge_by_formal_charges": "0.95 e on each face of the cell (42 μC/cm²), positive on the bottom", "cations'_mean_shift_against_the_anions_along_x_y_and_the_normal_A": {"in_the_crystal": [0.0, -0.206, -0.221], "in_the_film's_middle": [0.016, -0.163, -0.058]}, "about_that_shift": "The film's is the crystal's, plus the mean change in each middle cation's offset from the centre of the 8 anions that are its nearest in the unstrained crystal.", "that_shift_in_the_middle_along_the_crystal's_as_percent_of_it": 51}, "levels_eV": {"the_top's_vacuum_over_the_bottom's": {"r²SCAN+rVV10": 2.02, "r²SCAN": 2.02, "PBEsol": 1.85, "LDA": 1.86, "HSE06": 2.18}, "about_the_edges": "Against the vacuum beside each face. The film's own edges are its last filled and first empty levels, wherever in the film they lie. The crystal's edges are those of the bulk, placed by the mean potential at the middle layers' cations, so they leave out surface states and confinement.", "the_film's_own_edges": {"r²SCAN+rVV10": {"top": {"ionisation_energy": 6.45, "electron_affinity": 3.83}, "bottom": {"ionisation_energy": 4.43, "electron_affinity": 1.81}, "gap": 2.62}, "one-shot HSE06": {"top": {"ionisation_energy": 7.19, "electron_affinity": 3.39}, "bottom": {"ionisation_energy": 5.18, "electron_affinity": 1.37}, "gap": 3.8}, "HSE06": {"top": {"ionisation_energy": 7.15, "electron_affinity": 3.53}, "bottom": {"ionisation_energy": 4.97, "electron_affinity": 1.36}, "gap": 3.61}}, "the_crystal's_edges": {"r²SCAN+rVV10": {"top": {"ionisation_energy": 7.5, "electron_affinity": 3.11}, "bottom": {"ionisation_energy": 5.48, "electron_affinity": 1.09}, "gap": 4.38}, "one-shot HSE06": {"top": {"ionisation_energy": 8.24, "electron_affinity": 2.65}, "bottom": {"ionisation_energy": 6.23, "electron_affinity": 0.63}, "gap": 5.6}, "HSE06": {"top": {"ionisation_energy": 8.26, "electron_affinity": 2.76}, "bottom": {"ionisation_energy": 6.08, "electron_affinity": 0.59}, "gap": 5.5}}}, "r²SCAN+rVV10_structure": {"about": "Coordinations are Hoppe's effective ones, with their weighted bond lengths. An anion's charge is Bader's, with its hydrogens'. A face's anions are those down to 1.2 Å under its outer layer of cations.", "space_group_within_0.05_A": "P1", "its_cut_leaves_two_like_faces": false, "the_crystal": {"coordination": 6.8, "bond_A": 2.137, "bader_charge_e": 2.68, "anions": ["4 O on 3 cations at 2.11 Å, -1.33 e", "4 O on 4 cations at 2.18 Å, -1.35 e"]}, "layers_of_cations_from_the_top": {"coordination": [5.1, 6.1, 6.4, 6.4, 6.7, 6.6, 6.6, 4.6], "bond_A": [2.085, 2.108, 2.138, 2.121, 2.137, 2.122, 2.148, 2.042], "bader_charge_e": [2.6, 2.66, 2.69, 2.68, 2.68, 2.67, 2.65, 2.58]}, "spacings_between_them_A": [1.611, 1.95, 1.932, 1.896, 1.792, 1.782, 1.856], "their_changes_from_the_crystal's_percent": [-13.2, 5.1, 4.2, 2.2, -3.4, -3.9, 0.1], "each_face's_anions_and_any_foreign_ones_inside": {"top": ["2 O on 2 cations at 2.03 Å, -1.26 e", "2 O on 3 cations at 2.12 Å, -1.31 e"], "bottom": ["1 O on 2 cations at 2.03 Å, -1.32 e", "3 O on 3 cations at 2.16 Å, -1.32 e"]}, "cell_A": [[4.986, 0.0, 0.0], [0.0, 7.215, 0.0], [0.0, 0.0, 28.5]], "fractional_positions": {"O": "0.8686 0.9935 0.7550; 0.4144 0.4282 0.7395; 0.8997 0.5237 0.7261; 0.4278 0.0075 0.7184; 0.9766 0.2140 0.6741; 0.4459 0.7158 0.6656; 0.9355 0.8178 0.6643; 0.4798 0.2725 0.6569; 0.9778 0.4900 0.6170; 0.5249 0.9828 0.6011; 0.0345 0.0716 0.5902; 0.5129 0.5168 0.5865; 0.0702 0.7429 0.5556; 0.4892 0.2357 0.5344; 0.9699 0.3410 0.5252; 0.5497 0.7786 0.5246; 0.9531 0.9974 0.4854; 0.5398 0.5039 0.4673; 0.0727 0.6273 0.4647; 0.4580 0.0210 0.4605; 0.0174 0.2617 0.4160; 0.5122 0.2738 0.4011; 0.4484 0.7633 0.3963; 0.9145 0.8966 0.3923; 0.8988 0.5539 0.3756; 0.4194 0.5052 0.3342; 0.5644 0.0296 0.3305; 0.1001 0.1493 0.3299; 0.8688 0.4728 0.2899; 0.0276 0.8179 0.2873; 0.4975 0.7666 0.2645; 0.3266 0.2756 0.2450", "Zr": "0.6905 0.2335 0.7252; 0.7094 0.7797 0.7234; 0.2036 0.4845 0.6800; 0.2505 0.0033 0.6556; 0.7483 0.7360 0.5996; 0.7451 0.2694 0.5991; 0.2660 0.9902 0.5340; 0.2789 0.5213 0.5292; 0.7353 0.2393 0.4726; 0.7317 0.7785 0.4575; 0.2636 0.5078 0.4089; 0.2645 0.0288 0.3955; 0.7823 0.3010 0.3478; 0.7296 0.7465 0.3316; 0.3006 0.0238 0.2767; 0.2488 0.5308 0.2724"}}, "notes_on_the_results": {"doubts": ["By formal charges, the crystal's polarisation and any moved ions leave over 11 μC/cm² on each face. So its energy and stress include those of the field and the changed polarisation throughout it, and aren't its faces' own.", "Any faces with which it leaves its phase are passed over, so its faces needn't be those that it has at other thicknesses.", "No barrier towards the lower film was calculated, so this one may only rest on a shoulder on the way there."]}, "run_times": ["a crystal's r²SCAN+rVV10 relaxation in VASP, with steps from PET-MAD, 11 runs (12 to 24 atoms): 274 to 1,537 s each on 16 vCPUs (AMD EPYC, Intel Xeon).", "a search of the faces with the learned potential PET-MAD, 2 runs (48 atoms): 296 to 451 s each on 16 vCPUs (AMD EPYC, Intel Xeon).", "a film's r²SCAN+rVV10 relaxation in VASP, with steps from PET-MAD, 14 runs (48 atoms): 381 to 2,180 s each on 16 vCPUs (AMD EPYC, Intel Xeon).", "relaxations with the learned potential PET-MAD, 4 runs (48 atoms): 77 to 131 s each on 8 vCPUs (AMD EPYC, Intel Xeon).", "a film's single points in VASP, in r²SCAN+rVV10, r²SCAN, PBEsol and the LDA, with Bader's charges by critic2 (48 atoms): 781 s on 16 vCPUs (AMD EPYC).", "a film's one-shot HSE06 single point in VASP, after one in r²SCAN+rVV10 (48 atoms): 789 s on 16 vCPUs (Intel Xeon).", "a film's HSE06 single point in VASP, after one in r²SCAN+rVV10 (48 atoms): 4,731 s on 32 vCPUs (Intel Xeon).", "a crystal's single points in VASP, in r²SCAN+rVV10, r²SCAN, PBEsol and the LDA, with Bader's charges by critic2, 2 runs (12 atoms): 146 to 180 s each on 8 vCPUs (AMD EPYC).", "a crystal's one-shot HSE06 single point in VASP, after one in r²SCAN+rVV10, 4 runs (12 atoms): 143 to 197 s each on 8 vCPUs (AMD EPYC, Intel Xeon).", "a crystal's HSE06 single point in VASP, after one in r²SCAN+rVV10, 4 runs (12 atoms): 1,148 to 1,358 s each on 32 vCPUs (AMD EPYC, Intel Xeon).", "a crystal's single points in VASP, in r²SCAN+rVV10, r²SCAN, PBEsol and the LDA, with Bader's charges by critic2, 2 runs (12 atoms): 179 to 240 s each on 16 vCPUs (AMD EPYC).", "a crystal's r²SCAN+rVV10 relaxation in VASP, with steps from PET-MAD, 2 runs (12 atoms): 330 to 446 s each on 8 vCPUs (Intel Xeon)."]}